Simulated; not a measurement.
{"material": "amorphous La₂₉Ti₂₆Ta₂₄Si₂₁ oxide", "family": "optical oxide films and glasses", "design": {"base": "Ti", "second": "Ta", "second_percent": 24, "third": "Si", "third_percent": 21, "fourth": "La", "fourth_percent": 29}, "nominal_atomic_percent": {"La": 9.75, "O": 66.39, "Si": 7.06, "Ta": 8.07, "Ti": 8.74}, "method": "One cell of this glass, which learned potentials quenched from the melt and DFT then relaxed. One cell's values scatter about the glass's. Springs kept the hot anions from pairing. So fast a quench leaves more disorder than a real glass has, and the composition may really crystallise or unmix. VASP then calculated the cells in r²SCAN+rVV10 at one k-point, without spin. A cell counts as relaxed if no force is over 0.15 eV/Å. A learned potential proposes how the ions follow a strain or a field, and directions in which it slides are pinned. That can leave one cell's modulus a fifth too high. The moduli are Voigt's averages, an upper bound. Neighbours are counted within 1.32 times the cation's usual distance to its three nearest anions, and their means are over the cations. The mean bond length averages each kind of bond's median. The formation energy is from the elements' crystals and molecules, whose runs had their own cutoff and k-meshes, with no correction. The electrons' responses are plain r²SCAN's. The spectrum is of independent electrons on a finer mesh, with the empty bands raised by HSE06's shift. Tauc's line is fitted where α is 30,000 to 200,000 per cm, and no gap is given where it ends well below the cells' lowest transitions. The index is at 633 nm, from ε∞ in a finite field, with that spectrum's dispersion.", "check_against_measurements": {"summary": "Against measurements on dense films and bulk glasses of oxides and oxynitrides, this method's mean error, and its root-mean-square error in a change, were: density 1% low and 5% (45 cases); Young's modulus 18% low and 21% (29 cases); index 1% high and 3% (34 cases); dielectric constant κ 3% low and 37% (76 cases); Tauc gap 13% low and 23% (31 cases, and 1 with no value). Over amorphous materials of all sorts, they were 1% high and 2% for 50 bond lengths, and 1% high and 13% for 53 coordination numbers. No formation energy or thermal conductivity was compared.", "properties": {"density": {"bar": "met", "least_change_taken_as_resolved": "12%"}, "Young's modulus": {"bar": "missed, with an error in a change of 21% (23% among films), against a bar of 11% and 64% for predicting no change", "least_change_taken_as_resolved": "26%"}, "refractive index": {"bar": "missed, with an error in a change of 4.1% among films, against a bar of 3.5% and 19% for predicting no change", "least_change_taken_as_resolved": "7%"}, "dielectric constant κ": {"bar": "missed, with an error in a change of 37% (45% among films), against a bar of 15% and 90% for predicting no change", "least_change_taken_as_resolved": "57%"}, "Tauc gap": {"bar": "missed, with an error in a change of 23%, against a bar of 9% and 39% for predicting no change", "least_change_taken_as_resolved": "26%"}, "mean bond length": {"bar": "missed, with an error in a change of 2.7% among films, against a bar of 2% and 22% for predicting no change", "least_change_taken_as_resolved": "4%"}, "mean coordination number": {"bar": "missed, with an error in a change of 13% (15% among films), against a bar of 10% and 69% for predicting no change", "least_change_taken_as_resolved": "17%"}}}, "atoms_in_the_cell": {"La": 10, "O": 67, "Si": 7, "Ta": 8, "Ti": 9}, "density_g_per_cm3": 5.49, "mean_coordination": 5.706, "mean_bond_length_angstrom": 2.104, "formation_energy_ev_per_atom": -3.331, "static_dielectric_constant": 18.167, "refractive_index": 2.025, "tauc_gap_ev": 4.551, "electronic_dielectric_constant": 3.958, "hse06_gap_between_levels_at_gamma_ev": 4.464, "failures": ["It gave no elastic constants. They came out unstable, which this method's noise can cause."], "structure_from_the_learned_potential": {"cubic_cell_side_angstrom": 11.144, "positions_angstrom": {"La": [[1.845, 3.146, 9.017], [11.02, 1.101, 3.317], [4.179, 6.787, 9.975], [2.847, 10.22, 8.402], [1.581, 6.84, 5.639], [3.736, 3.022, 4.614], [9.19, 3.035, 8.852], [1.654, 5.006, 1.56], [7.634, 1.683, 5.474], [5.677, 0.549, 2.22]], "O": [[4.964, 1.598, 11.103], [10.174, 10.874, 0.016], [10.701, 4.812, 9.186], [0.83, 7.604, 3.675], [10.058, 9.299, 2.895], [2.635, 0.94, 9.867], [7.922, 4.367, 4.386], [1.372, 2.711, 4.009], [6.978, 10.933, 0.041], [7.953, 2.126, 10.832], [5.642, 10.666, 9.084], [11.034, 2.02, 9.999], [10.879, 8.171, 9.93], [6.202, 3.577, 1.358], [7.973, 2.286, 2.502], [5.664, 9.039, 6.129], [9.088, 0.049, 4.283], [0.424, 0.815, 5.693], [4.073, 6.944, 5.174], [5.695, 8.58, 0.273], [8.81, 4.294, 0.79], [4.065, 2.848, 8.419], [10.8, 6.056, 0.531], [0.134, 4.841, 5.594], [6.776, 2.262, 8.594], [3.692, 1.86, 2.328], [5.895, 7.631, 3.12], [9.891, 2.853, 4.899], [9.576, 6.532, 5.166], [2.862, 8.751, 10.337], [8.434, 9.754, 9.071], [2.302, 3.558, 6.477], [1.998, 5.775, 10.365], [5.817, 3.346, 6.311], [2.381, 9.325, 6.117], [2.251, 3.153, 0.277], [10.195, 9.137, 6.316], [7.041, 6.851, 6.629], [4.005, 8.085, 7.998], [3.339, 0.774, 5.419], [3.405, 7.545, 1.846], [1.027, 8.963, 1.381], [9.07, 7.064, 7.985], [8.033, 8.791, 4.814], [5.312, 4.925, 3.601], [4.858, 5.642, 7.742], [4.041, 5.189, 1.311], [8.255, 8.518, 0.152], [4.321, 9.805, 3.736], [6.297, 6.135, 0.753], [2.693, 5.442, 3.659], [7.453, 9.577, 2.561], [10.38, 4.898, 2.772], [10.096, 2.052, 1.23], [11.125, 2.657, 7.548], [9.046, 0.839, 7.255], [5.887, 2.333, 3.894], [6.479, 11.052, 4.479], [7.462, 4.92, 8.489], [8.541, 6.652, 2.023], [6.615, 7.529, 9.071], [1.113, 0.837, 1.083], [1.202, 6.794, 7.947], [0.482, 10.67, 8.322], [3.6, 10.671, 1.127], [5.211, 4.554, 10.163], [1.285, 10.258, 3.604]], "Si": [[10.952, 1.129, 0.148], [5.43, 4.733, 0.593], [9.599, 5.557, 1.464], [0.516, 8.955, 2.917], [8.692, 9.756, 3.654], [7.572, 6.494, 8.186], [8.572, 2.69, 1.068]], "Ta": [[6.751, 9.422, 9.982], [0.399, 6.405, 9.551], [5.572, 3.78, 8.083], [10.546, 10.934, 6.889], [2.964, 1.411, 0.584], [6.984, 7.722, 1.554], [5.066, 7.3, 6.696], [0.64, 3.007, 5.826]], "Ti": [[4.178, 6.317, 3.135], [2.844, 10.385, 4.759], [5.998, 9.338, 4.39], [6.662, 3.753, 3.179], [9.709, 4.729, 4.485], [6.315, 1.166, 10.068], [2.813, 9.038, 0.962], [9.644, 9.34, 10.382], [8.932, 7.765, 6.184]]}}, "structure_relaxed_by_dft": {"cubic_cell_side_angstrom": 11.112, "positions_angstrom": {"La": [[1.856, 3.141, 8.997], [10.869, 1.076, 3.327], [4.195, 6.78, 9.994], [2.816, 10.166, 8.384], [1.535, 6.819, 5.577], [3.719, 3.02, 4.59], [9.189, 2.975, 8.798], [1.668, 5.075, 1.511], [7.451, 1.582, 5.608], [5.729, 0.597, 2.198]], "O": [[4.95, 1.603, 11.058], [10.137, 10.89, 0.013], [10.723, 4.749, 8.985], [0.786, 7.579, 3.596], [9.995, 9.345, 2.887], [2.622, 0.93, 9.865], [7.933, 4.459, 4.321], [1.36, 2.616, 4.027], [6.978, 10.919, 11.109], [7.93, 2.143, 10.78], [5.636, 10.641, 9.022], [11.023, 2.073, 10.007], [10.864, 8.148, 9.914], [6.198, 3.54, 1.384], [7.936, 2.21, 2.49], [5.672, 8.992, 6.12], [8.982, 0.04, 4.356], [0.454, 0.73, 5.634], [4.061, 6.925, 5.15], [5.696, 8.557, 0.248], [8.731, 4.302, 0.854], [4.072, 2.797, 8.389], [10.741, 5.984, 0.436], [0.138, 4.793, 5.629], [6.785, 2.228, 8.507], [3.722, 1.871, 2.343], [5.85, 7.604, 3.075], [9.837, 2.864, 4.948], [9.659, 6.566, 5.173], [2.864, 8.739, 10.323], [8.443, 9.717, 9.0], [2.279, 3.578, 6.471], [1.992, 5.752, 10.228], [5.8, 3.361, 6.281], [2.325, 9.3, 6.112], [2.28, 3.172, 0.296], [10.115, 9.184, 6.338], [7.042, 6.823, 6.627], [4.028, 8.074, 8.006], [3.362, 0.777, 5.474], [3.339, 7.493, 1.807], [0.978, 8.964, 1.322], [9.089, 7.021, 7.982], [7.979, 8.706, 4.787], [5.307, 4.908, 3.57], [4.845, 5.614, 7.74], [4.07, 5.198, 1.286], [8.246, 8.547, 0.136], [4.188, 9.7, 3.777], [6.337, 6.11, 0.718], [2.692, 5.396, 3.638], [7.394, 9.563, 2.548], [10.405, 4.918, 2.765], [10.07, 2.096, 1.24], [0.051, 2.371, 7.524], [8.972, 0.857, 7.3], [5.893, 2.322, 3.919], [6.378, 10.984, 4.456], [7.468, 4.875, 8.462], [8.567, 6.693, 2.006], [6.631, 7.488, 9.068], [1.12, 0.864, 1.123], [1.153, 6.874, 7.861], [0.455, 10.608, 8.368], [3.61, 10.65, 1.152], [5.234, 4.493, 10.131], [1.253, 10.243, 3.555]], "Si": [[10.937, 1.163, 0.176], [5.463, 4.707, 0.591], [9.585, 5.55, 1.463], [0.48, 8.953, 2.868], [8.616, 9.726, 3.672], [7.582, 6.456, 8.173], [8.527, 2.688, 1.067]], "Ta": [[6.76, 9.39, 9.906], [0.368, 6.376, 9.442], [5.566, 3.767, 8.075], [10.515, 10.966, 6.928], [2.975, 1.417, 0.602], [6.989, 7.725, 1.524], [5.057, 7.264, 6.685], [0.638, 2.937, 5.814]], "Ti": [[4.178, 6.297, 3.12], [2.757, 10.4, 4.777], [5.883, 9.268, 4.358], [6.674, 3.74, 3.202], [9.718, 4.751, 4.488], [6.288, 1.162, 10.005], [2.784, 9.035, 0.975], [9.654, 9.343, 10.333], [8.928, 7.769, 6.179]]}}, "run_times": ["melt and quench on the learned potential PET-MAD-S 1.6 (with VASP's single points, to correct its pressure), 6 runs (99 to 101 atoms): 6,415 to 9,959 s each on 4 vCPUs (AMD EPYC).", "r²SCAN+rVV10 relaxation in VASP, 6 runs (99 to 101 atoms): 720 to 6,295 s each on 16 vCPUs (AMD EPYC, Intel Xeon).", "r²SCAN response to a field in VASP, 4 runs (99 to 101 atoms): 1,494 to 3,068 s each on 16 vCPUs (AMD EPYC, Intel Xeon).", "r²SCAN+rVV10 force constants in VASP, 4 runs (99 to 101 atoms): 1,261 to 1,663 s each on 16 vCPUs (AMD EPYC, Intel Xeon).", "r²SCAN+rVV10 elastic constants in VASP, 5 runs (99 to 101 atoms): 1,446 to 2,418 s each on 16 vCPUs (AMD EPYC, Intel Xeon).", "HSE06 levels in VASP, 4 runs (99 to 101 atoms): 296 to 678 s each on 16 vCPUs (AMD EPYC).", "r²SCAN optical spectrum in VASP, 4 runs (99 to 101 atoms): 682 to 1,297 s each on 16 vCPUs (AMD EPYC, Intel Xeon).", "r²SCAN+rVV10 elastic constants in VASP, with no result: 1,748 s on 16 vCPUs (AMD EPYC).", "r²SCAN response to a field in VASP (again, by damped steps, as the Born charges had missed their sum rule) (99 atoms): 1,979 s on 16 vCPUs (Intel Xeon)."]}